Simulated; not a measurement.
{"formula": "InAlP2", "space_group": "P-4m2", "property": "a dopant's or impurity's charge states, levels and formation energy", "of": {"defect": "Pb on Al's site"}, "series": ["Guests on Al's site in InAlP2 (P-4m2)", "Pb on Al's site in different crystals"], "results": {"r²SCAN": {"method": {"name": "r²SCAN supercell at one k-point, searched from several starting structures in PBEsol, corrected for its size, and set against HSE06's band edges, with the energies of the states that are stable or nearly so from a larger supercell of 96 atoms", "program": "VASP 6.6.1 for the supercells and the alignment of the band edges, and our DFT code for the host's permittivities, gap in HSE06 and competing phases, with our own scripts for the search, the relaxations and the size correction", "known_error": "As it's run here, 16 levels of single donors were 0.12 eV from measured ones on average, or 39% of their mean depth. It gave no value for 4 more, which may be the harder ones. The tests of the method as it's run here weren't blind: the calculation, and our rules for which values count, were refined after results on those cases had been seen, though nothing was fitted to them. With earlier builds and no larger supercell, a blind test missed our pass mark on 20 donors, whose depths were 0.15 eV from measured ones on average (75% of the mean depth). Formation energies were checked only for 8 interstitial 3d metals in Si, and were 0.43 eV (16%) from measured ones on average, and mostly too low.", "formation_energies": "They are VASP's, all raised by 0.02 eV, which is our DFT code's difference from it on single points at a charge of +1, each with its own elements. That is because VASP's PAW files here are lighter."}, "values": {"host_band_gap_in_HSE06_eV": 2.27, "stable_charges": [1, 0, -1], "transition_levels": [{"charges": "+1/0", "above_valence_band_eV": 1.39, "below_conduction_band_eV": 0.88}, {"charges": "0/-1", "above_valence_band_eV": 1.8, "below_conduction_band_eV": 0.46}], "formation_energy_with_fermi_level_at_valence_band_top_eV": {"+1": -0.2, "0": 1.18, "-1": 2.99}, "formation_energy_with_fermi_level_in_mid_gap_eV": 0.93, "growth_for_these_energies": {"favours_the_defect": "most", "chemical_potentials_from_elements_at_0_K_eV": {"Pb": -0.04, "Al": -1.44}, "in_equilibrium_with": ["the phases into which the crystal would decompose, in its place", "solid Pb₃P₂ from Alexandria", "solid PbP₇ from the Materials Project", "solid AlP from the Materials Project"]}, "unpaired_electrons": {"+1": 0, "0": 1, "-1": 0}}, "bader_charges": {"method": "Bader's partition of r²SCAN's density in our DFT code, on VASP's structures and spins, in units of e. They are usually much smaller than formal charges.", "by_the_cell's_charge": {"+1": {"guest": 0.78, "atom_that_it_replaces": 2.2, "nearest_neighbours": [{"element": "P", "count": 4, "mean_charge": -1.14, "in_the_perfect_crystal": -1.59}]}, "0": {"guest": 0.73, "atom_that_it_replaces": 2.2, "nearest_neighbours": [{"element": "P", "count": 4, "mean_charge": -1.24, "in_the_perfect_crystal": -1.59}]}, "−1": {"guest": 0.69, "atom_that_it_replaces": 2.2, "nearest_neighbours": [{"element": "P", "count": 4, "mean_charge": -1.34, "in_the_perfect_crystal": -1.59}]}}}, "second_code": {"method": "Our DFT code repeated the stable states in r²SCAN as single points on VASP's structures and spins, with its own PAW files and its own energies of the elements. It then searched each for a lower electronic state, with the spin free and the atoms held. The structures, the band edges, any change in a larger supercell and any hydrogen-like estimate are taken from the first calculation, so those aren't checked.", "levels_above_valence_band": {"(+1/0)": {"VASP_eV": 1.39, "dft_eV": 1.39, "difference_as_percent_of_the_gap": 0.4}, "(0/−1)": {"VASP_eV": 1.8, "dft_eV": 1.8, "difference_as_percent_of_the_gap": -0.2}}, "formation_energy_from_the_elements_in_mid_gap": {"VASP_eV": 2.32, "dft_eV": 2.34, "difference_as_percent": 0.7}, "search_by_charge": {"+1": "It found no state more than 0.05 eV lower.", "0": "It found no state more than 0.05 eV lower.", "−1": "It found no state more than 0.05 eV lower."}}, "g0w0": {"method": "Our DFT code ran G₀W₀ from r²SCAN, without spin–orbit coupling, on the host's own cell, with a k-mesh of 4×4×3, and on the defect's closed shells, with the supercell's 48 sites and one k-point. A closed shell's quasiparticle gives the level with the atoms held, and our own code corrects that for the cell's size, taking its charge as a point. VASP's energy of the relaxation that follows is added where an electron leaves, and subtracted where one arrives. A level that takes several electrons at once is the mean of its steps. These levels weren't converged in the cell's size or checked against measurements, and a d or f level can depend strongly on the functional from which G₀W₀ starts.", "host's_gap_eV": 2.49, "levels": {"(+1/0)": {"r²SCAN's_level_as_percent_of_HSE06's_gap": 61, "G₀W₀'s_level_above_its_valence_band_eV": 1.48, "as_percent_of_its_gap": 59, "steps": [{"from_charge": 1, "to_charge": 0, "G₀W₀'s_level_with_the_atoms_held_eV": 1.67, "r²SCAN's_relaxation_energy_eV": 0.24, "change_in_a_larger_supercell_eV": 0.04}]}, "(0/−1)": {"r²SCAN's_level_as_percent_of_HSE06's_gap": 80, "G₀W₀'s_level_above_its_valence_band_eV": 1.87, "as_percent_of_its_gap": 75, "steps": [{"from_charge": -1, "to_charge": 0, "G₀W₀'s_level_with_the_atoms_held_eV": 1.6, "r²SCAN's_relaxation_energy_eV": 0.25, "change_in_a_larger_supercell_eV": 0.02}]}}}}, "HSE06": {"method": {"name": "HSE06 supercell at one k-point, with the atoms relaxed from where r²SCAN left them after a search in PBEsol, and corrected for its size, with r²SCAN's changes of energy in a larger supercell of 96 atoms", "program": "Our DFT code, after the semilocal runs in VASP 6.6.1, with our own scripts for the search, the relaxations and the size correction", "known_error": "As it's run here, 19 levels of single donors were 0.10 eV from measured ones on average, or 32% of their mean depth. It gave no value for 1 more, which may be the harder ones. The tests of the method as it's run here weren't blind: the calculation, and our rules for which values count, were refined after results on those cases had been seen, though nothing was fitted to them. With an earlier build of VASP, no larger supercell and the atoms held, a blind test missed our pass mark on 20 donors, whose depths were 0.13 eV from measured ones on average (59% of the mean depth)."}, "values": {"host_band_gap_eV": 2.27, "stable_charges": [1, 0, -1], "transition_levels": [{"charges": "+1/0", "above_valence_band_eV": 1.46, "below_conduction_band_eV": 0.81}, {"charges": "0/-1", "above_valence_band_eV": 1.8, "below_conduction_band_eV": 0.46}], "capture_of_a_carrier": {"charge_before": 0, "captures": "hole", "zero_phonon_line_eV": 1.46, "relaxation_energy_eV": 0.27, "mean_phonon_energy_meV": 36, "huang_rhys_factor": 7.6, "classical_barrier_to_nonradiative_capture_eV": 1.29, "emission_peak_if_radiative_eV": 1.18, "emission_width_at_300_K_eV": 0.3}}}, "DD-RSH-CAM": {"method": {"name": "DD-RSH-CAM supercell at one k-point, with the atoms relaxed from where r²SCAN left them after a search in PBEsol, and corrected for its size, with r²SCAN's changes of energy in a larger supercell of 96 atoms", "program": "Our DFT code, after the semilocal runs in VASP 6.6.1, with our own scripts for the search, the relaxations and the size correction", "known_error": "As it's run here, 20 levels of single donors were 0.15 eV from measured ones on average, or 50% of their mean depth, and mostly too deep. The tests of the method as it's run here weren't blind: the calculation, and our rules for which values count, were refined after results on those cases had been seen, though nothing was fitted to them. With an earlier build of VASP, no larger supercell and the atoms held, a blind test missed our pass mark on 17 donors, whose depths were 0.19 eV from measured ones on average (79% of the mean depth)."}, "values": {"host_band_gap_eV": 2.38, "stable_charges": [1, 0, -1], "transition_levels": [{"charges": "+1/0", "above_valence_band_eV": 1.56, "below_conduction_band_eV": 0.81}, {"charges": "0/-1", "above_valence_band_eV": 1.9, "below_conduction_band_eV": 0.47}], "capture_of_a_carrier": {"charge_before": 0, "captures": "hole", "zero_phonon_line_eV": 1.56, "relaxation_energy_eV": 0.28, "mean_phonon_energy_meV": 35, "huang_rhys_factor": 7.9, "classical_barrier_to_nonradiative_capture_eV": 1.49, "emission_peak_if_radiative_eV": 1.28, "emission_width_at_300_K_eV": 0.3}}}}, "formation_energy_from_the_elements_in_mid_gap": {"about": "The guest comes from its element at 0 K, and any atom that it replaces returns to its own, so no compound limits their chemical potentials. The Fermi level is in the middle of HSE06's gap, and each method has its own lowest charge there. The elements have r²SCAN's structures and magnetic orders in each method, but for weak moments and moves worth under 0.05 eV, and any change that r²SCAN found in a larger supercell is added in each. Unless it's noted otherwise, the r²SCAN and rev-vdW-DF2 values are VASP's, shifted by our DFT code's difference from it on single points in r²SCAN. The HSE06 value comes from the same code and supercells as its levels, with no dispersion forces. The rev-vdW-DF2 value comes from single points in VASP on r²SCAN's structures and spins, at each charge within 0.5 eV of the lowest in r²SCAN. HSE06's and rev-vdW-DF2's formation energies haven't been checked against measurements.", "r²SCAN": {"program": "VASP, shifted towards our DFT code", "charge": 1, "energy_eV": 2.34}, "HSE06": {"program": "our DFT code", "charge": 1, "energy_eV": 2.4, "by_charge_with_fermi_level_at_valence_band_top_eV": {"+1": 1.26, "0": 2.72, "−1": 4.52}}, "rev-vdW-DF2": {"program": "VASP, shifted towards our DFT code", "charge": 1, "energy_eV": 2.48}, "agreement": {"on_the_sign": "they agree", "spread_eV": 0.14, "spread_as_percent_of_the_mean_size": 6}}, "explaining_quantities": {"about": "These are for the first supercell, and the charges that came out stable, except those whose energy is only an estimate. Each functional relaxes from the last one's structure, and stops once it's predicted to gain under 8 meV more (16 in r²SCAN, after its first step), so distances may be a few hundredths of an Å off its own minimum, or still the last one's. One k-point can split bonds that should be equal, by as much as 6% for a soft centre in a narrow gap, and so a splitting of that size doesn't show a real distortion. A guest's move off its site may be false too. Orbitals are Kohn–Sham ones at the supercell's one k-point, which misses the band edges, and count from that functional's own valence-band top with no correction for the cell's charge, so they aren't transition levels. The nearest atoms needn't all be bonded.", "host_band_edges_on_r²SCAN's_structure_with_the_mean_potentials_aligned": {"r²SCAN": {"valence_band_top_eV": 0.0, "conduction_band_bottom_eV": 1.92}, "HSE06": {"valence_band_top_eV": -0.27, "conduction_band_bottom_eV": 2.0}}, "host_static_permittivity_in_r²SCAN_principal_values": [10.9, 10.9, 11.0], "r²SCAN": {"moments_and_shares": "within VASP's atomic spheres", "nearest_atoms_of_the_replaced_atom_Å": {"P": [2.39, 2.39, 2.39, 2.39]}, "by_charge": {"+1": {"no_atom_moved_in_this_functional": true, "nearest_atoms_Å": {"P": [2.61, 2.61, 2.61, 2.61]}, "guest_off_its_site_Å": 0.01, "largest_move_of_a_host_atom_Å": 0.23, "the_cell's_moment_μB": 0, "highest_filled_orbital": {"eV": -0.45, "percent_on_the_guest": 1}, "lowest_empty_orbital": {"eV": 1.33, "percent_on_the_guest": 29}}, "0": {"no_atom_moved_in_this_functional": true, "nearest_atoms_Å": {"P": [2.69, 2.69, 2.7, 2.7]}, "guest_off_its_site_Å": 0.02, "largest_move_of_a_host_atom_Å": 0.32, "the_cell's_moment_μB": 1, "moment_on_the_guest_μB": 0.1, "highest_filled_orbital": {"eV": 1.1, "percent_on_the_guest": 27}, "lowest_empty_orbital": {"eV": 1.53, "percent_on_the_guest": 27}}, "-1": {"nearest_atoms_Å": {"P": [2.74, 2.75, 2.8, 2.81]}, "guest_off_its_site_Å": 0.24, "largest_move_of_a_host_atom_Å": 0.56, "the_cell's_moment_μB": 0, "highest_filled_orbital": {"eV": 1.22, "percent_on_the_guest": 24}, "lowest_empty_orbital": {"eV": 2.16, "percent_on_the_guest": 7}}}}, "HSE06": {"moments_and_shares": "Hirshfeld's and Voronoi's, in our DFT code", "nearest_atoms_of_the_replaced_atom_Å": {"P": [2.39, 2.39, 2.39, 2.39]}, "by_charge": {"+1": {"nearest_atoms_Å": {"P": [2.57, 2.57, 2.58, 2.58]}, "guest_off_its_site_Å": 0.01, "largest_move_of_a_host_atom_Å": 0.2, "the_cell's_moment_μB": 0, "highest_filled_orbital": {"eV": -0.49, "percent_on_the_guest": 0}, "lowest_empty_orbital": {"eV": 1.91, "percent_on_the_guest": 16}}, "0": {"nearest_atoms_Å": {"P": [2.67, 2.68, 2.69, 2.69]}, "guest_off_its_site_Å": 0.02, "largest_move_of_a_host_atom_Å": 0.31, "the_cell's_moment_μB": 1, "moment_on_the_guest_μB": 0.12, "highest_filled_orbital": {"eV": 1.23, "percent_on_the_guest": 16}, "lowest_empty_orbital": {"eV": 1.95, "percent_on_the_guest": 15}}, "-1": {"nearest_atoms_Å": {"P": [2.75, 2.75, 2.8, 2.8]}, "guest_off_its_site_Å": 0.23, "largest_move_of_a_host_atom_Å": 0.55, "the_cell's_moment_μB": 0, "highest_filled_orbital": {"eV": 1.31, "percent_on_the_guest": 14}, "lowest_empty_orbital": {"eV": 2.54, "percent_on_the_guest": 4}}}}, "DD-RSH-CAM": {"moments_and_shares": "Hirshfeld's and Voronoi's, in our DFT code", "nearest_atoms_of_the_replaced_atom_Å": {"P": [2.39, 2.39, 2.39, 2.39]}, "by_charge": {"+1": {"nearest_atoms_Å": {"P": [2.58, 2.58, 2.58, 2.58]}, "guest_off_its_site_Å": 0.01, "largest_move_of_a_host_atom_Å": 0.2, "the_cell's_moment_μB": 0, "highest_filled_orbital": {"eV": -0.48, "percent_on_the_guest": 0}, "lowest_empty_orbital": {"eV": 2.08, "percent_on_the_guest": 16}}, "0": {"no_atom_moved_in_this_functional": true, "nearest_atoms_Å": {"P": [2.68, 2.68, 2.69, 2.7]}, "guest_off_its_site_Å": 0.02, "largest_move_of_a_host_atom_Å": 0.32, "the_cell's_moment_μB": 1, "moment_on_the_guest_μB": 0.12, "highest_filled_orbital": {"eV": 1.25, "percent_on_the_guest": 15}, "lowest_empty_orbital": {"eV": 2.13, "percent_on_the_guest": 15}}, "-1": {"nearest_atoms_Å": {"P": [2.75, 2.75, 2.8, 2.8]}, "guest_off_its_site_Å": 0.25, "largest_move_of_a_host_atom_Å": 0.56, "the_cell's_moment_μB": 0, "highest_filled_orbital": {"eV": 1.32, "percent_on_the_guest": 14}, "lowest_empty_orbital": {"eV": 2.66, "percent_on_the_guest": 4}}}}}, "structure": {"host": {"relaxed_in": "r²SCAN", "relaxed_by": "our DFT code", "cell": {"a": 4.016, "c": 5.694}, "sites": [["In", "1a", 0, 0, 0], ["Al", "1c", 0.5, 0.5, 0.5], ["P", "2g", 0, 0.5, 0.2724]], "starting_structure": "a calculated one, made by putting other elements into a structure from the Materials Project or the Crystallography Open Database and relaxing it with the learned potential PET-OMat"}, "defect_in_r²SCAN": {"supercell_vectors_Å": [[-4.016, -8.033, -5.694], [4.016, -8.033, 5.694], [-8.033, 4.016, 5.694]], "the_16_nearest_atoms_from_the_guest_by_charge_Å": {"+1": [["P", 0.01, -2.17, 1.45], ["P", 0.01, 2.17, 1.45], ["P", -2.19, 0.0, -1.43], ["P", 2.2, 0.0, -1.42], ["Al", 0.0, 4.06, -0.01], ["Al", 0.01, -4.06, -0.01], ["Al", -4.08, -0.01, 0.02], ["Al", 4.08, 0.01, 0.05], ["In", 2.02, 2.06, -2.89], ["In", 2.02, -2.07, -2.89], ["In", -2.02, -2.06, -2.9], ["In", -2.02, 2.06, -2.9], ["In", -2.06, 2.01, 2.91], ["In", -2.06, -2.02, 2.91], ["In", 2.08, -2.01, 2.92], ["In", 2.08, 2.02, 2.91]], "0": [["P", 0.01, -2.24, 1.49], ["P", 0.01, 2.24, 1.49], ["P", -2.27, -0.01, -1.46], ["P", 2.28, -0.01, -1.44], ["Al", -0.02, 4.06, 0.02], ["Al", 0.02, -4.07, 0.02], ["In", 2.04, 2.04, -2.88], ["In", 2.04, -2.06, -2.88], ["In", -2.05, 2.04, -2.89], ["In", -2.05, -2.06, -2.89], ["Al", 4.1, 0.01, 0.04], ["In", -2.04, -2.04, 2.92], ["In", -2.06, 2.04, 2.91], ["Al", -4.11, -0.02, -0.01], ["In", 2.06, -2.04, 2.92], ["In", 2.06, 2.04, 2.93]], "-1": [["P", 0.01, 2.18, 1.66], ["P", 0.03, -2.19, 1.66], ["P", 2.49, -0.01, -1.28], ["P", -2.47, -0.03, -1.33], ["In", -2.07, 2.0, -2.68], ["In", 2.09, 2.02, -2.65], ["In", 2.09, -2.04, -2.65], ["In", -2.09, -2.06, -2.69], ["Al", -0.05, 4.01, 0.23], ["Al", 0.04, -4.03, 0.24], ["Al", -4.17, -0.04, 0.19], ["Al", 4.2, 0.01, 0.25], ["In", -2.0, -2.03, 3.11], ["In", -2.02, 2.03, 3.1], ["In", 2.04, 2.04, 3.11], ["In", 2.06, -2.04, 3.1]]}}}, "notes": {"on all the methods": ["Charges from +1 to −1 were calculated, in a supercell of 48 atoms whose images lie 10.6 Å apart. There, at one mean-value k-point, away from Γ, VASP relaxed 22 defect structures with PBEsol, and then, with r²SCAN, the best at each charge that the defect held. A relaxation stops, often at its first step in the second functional, once it is predicted to gain under 4 meV more in the first or 8 meV in the second (16 after its first step), and that gain is counted. One that runs out of steps may have up to 50 meV left. The size correction (after Kumagai and Oba) uses a static permittivity of 10.9 to 11.0 by axis. Of the structures in PBEsol, 12 began from random distortions, at charges of +1, 0 and −1. Where PBEsol left other forms near the best there, the lowest few were relaxed in r²SCAN too. That stage found no clearly lower state that is counted.", "Spin–orbit coupling is left out, and could move a level in the 6p shell of Pb by half an eV or more, though hardly one in its 6s shell.", "Only the nearest neighbours are listed, so longer bonds may be left out.", "Every value leaves out spin–orbit coupling, which in r²SCAN narrows the host's gap by 0.05 eV (3%).", "The host was relaxed with its symmetry kept. On a coarser k-mesh that both codes took, VASP's gap with the supercell's PAW files differs from our DFT code's in HSE06 by +0.003 eV (+0.1%), and in DD-RSH-CAM by +0.011 eV (+0.5%).", "DD-RSH-CAM's share of exact exchange comes from the electronic permittivity in r²SCAN, and wasn't made self-consistent. Fitted to the screening in the random-phase approximation on r²SCAN's bands, its inverse range is 1.22 Å⁻¹.", "The search can still miss a lower structure. In 91 settled defects of a random sample, twelve further random starting structures at each charge that they held lowered the least energy at some Fermi level by over 0.1 eV in 11, in r²SCAN's first supercell. The median of those falls was 0.4 eV (17% of the gap), and the largest 1.9 eV. Counting unstable charges too, 27 of 424 states fell by over 0.1 eV. This record's values include no such further random structures.", "To scale any error here, 0.1 eV is 4.4% of this crystal's gap in HSE06. The tests and other runs of ours that the methods' notes cite mostly used earlier builds of the programs."], "on r²SCAN": ["Aligned by the mean electrostatic potential, HSE06's valence-band top lies 0.27 eV below r²SCAN's, and its conduction-band bottom 0.08 eV above r²SCAN's, whose gap is 1.92 eV with the supercell's settings. Unless it is said below, a deep level stays put while those edges move, so its depth changes by that edge's shift.", "With r²SCAN, VASP also relaxed the states that are stable or nearly so in a larger supercell, of 96 atoms whose images lie 13.9 Å apart, and corrected them likewise. That changed their energies by −0.05 eV at +1, 0.00 eV at 0 and +0.01 eV at −1. The results include those changes, while the structures and the relaxation that follows a capture are the first cell's. Any other charge takes the change of the nearest one that was repeated. Counting from the valence-band top, the first cell alone gave (+1/0) at 1.34 eV; (0/−1) at 1.79 eV.", "At a charge of +1, it has 4 P at 2.61 Å, where Al had 4 P at 2.39 Å. At a charge of 0, with one unpaired electron and 87% of the atoms' spin on one Pb and four P, it has 4 P at 2.69 Å, where Al had 4 P at 2.39 Å. At a charge of −1, it has 4 P at 2.74 to 2.81 Å, where Al had 4 P at 2.39 Å.", "These energies put the crystal 14 meV per atom above its competing phases of other formulas, which is within the functional's error, so it is taken as level with them, which narrows the chemical potentials' range or fixes them.", "Of that relaxation, 0.05 eV is the correction for the cell's size, mostly for the ions' polarisation beyond it. The motion and its forces are only those within the cell. By the forces that set off that motion, the phonons' mean energy is 34 meV, and so the Huang–Rhys factor is 7.1. That makes the band 0.21 eV wide at half its height in the cold, and 0.28 eV at 300 K. The two states' parabolas cross 1.4 eV up, which is the classical barrier to capture without light. Any error in HSE06's gap passes into these energies. Stiff modes rule the phonons' mean energy, so the Huang–Rhys factor is a lower bound. In our tests of an earlier version of this method in GaN, emission peaks were 0.15 to 0.9 eV too low, or 4 to 26% of its gap.", "With the Fermi level less than 0.20 eV above the valence-band top its energy is below zero, so it would form until it had pushed the Fermi level back.", "The chemical potentials rest on energies at 0 K in r²SCAN, by our DFT code, of the elements, the host and any competing phases, each relaxed within its symmetry and searched for lower magnetic states in small cells. Those phases were picked from lists of known and predicted crystals by earlier calculations and learned potentials' estimates, so one may have been missed. Unmeasured cells that seem to be only the host with a little of the guest weren't counted.", "The potentials depend on a compound of which our lists have no measured structure. If it isn't really so stable, the defect would usually cost less."], "on HSE06": ["Our DFT code then relaxed the perfect cell and three of the defect's structures in HSE06, on the same lattice. The perfect cell's atoms hardly moved. The valence-band top and the gap of 2.27 eV are HSE06's by our DFT code for the crystal's own cell, whose atoms were relaxed likewise, but on a k-mesh and with its symmetry kept. That hardly changed the gap.", "At each structure's end our DFT code searched for a lower electronic state, with the net spin free. The atoms were held in that search, so it can miss a state that is lower only once they have moved. For the states that count it found none more than 0.03 eV lower.", "With r²SCAN, VASP also relaxed the states that are stable or nearly so in a larger supercell, of 96 atoms whose images lie 13.9 Å apart, and corrected them likewise. That changed their energies by −0.05 eV at +1, 0.00 eV at 0 and +0.01 eV at −1. HSE06 wasn't run in that cell, and its energies at those charges are given the same changes. Any other charge takes the change of the nearest one that was repeated.", "As the Fermi level rises through the gap, the defect's charge goes from +1 to 0, then −1. (+1/0) lies 1.46 eV above the valence-band top and 0.81 eV below the conduction-band bottom. (0/−1) lies 1.80 eV above the valence-band top and 0.46 eV below the conduction-band bottom.", "At a charge of +1, it has 4 P at 2.58 Å, where Al had 4 P at 2.39 Å. At a charge of 0, with one unpaired electron and 70% of the atoms' spin on four P and one Pb, it has 4 P at 2.68 Å, where Al had 4 P at 2.39 Å. At a charge of −1, it has 4 P at 2.75 to 2.80 Å, where Al had 4 P at 2.39 Å.", "The defect's own relaxation in HSE06 gained 0.01 eV at +1, 0.00 eV at 0 and 0.01 eV at −1.", "At a charge of 0 the defect can capture a hole from the valence-band top, which frees 1.46 eV. The atoms then move, by 1.6 amu^½ Å in mass-weighted distance, and give 0.27 eV to phonons, so the emission peaks at 1.18 eV. Of that relaxation, 0.05 eV is the correction for the cell's size, mostly for the ions' polarisation beyond it. The motion and its forces are only those within the cell. By the forces that set off that motion, the phonons' mean energy is 36 meV, and so the Huang–Rhys factor is 7.6. That makes the band 0.23 eV wide at half its height in the cold, and 0.30 eV at 300 K. The two states' parabolas cross 1.3 eV up, which is the classical barrier to capture without light. Any error in HSE06's gap passes into these energies. Stiff modes rule the phonons' mean energy, so the Huang–Rhys factor is a lower bound. This hybrid's light, as it's calculated here, wasn't checked against measurement."], "on DD-RSH-CAM": ["Our DFT code then relaxed the perfect cell and three of the defect's structures in DD-RSH-CAM, on the same lattice. The perfect cell's atoms moved by up to 0.01 Å, which gained 0.00 eV, and the defect's structures were given the same moves beforehand. The valence-band top and the gap of 2.38 eV are DD-RSH-CAM's by our DFT code for the crystal's own cell, whose atoms were relaxed likewise, but on a k-mesh and with its symmetry kept. That hardly changed the gap. DD-RSH-CAM's share of exact exchange falls from 100% at short range to 12% at long range, which is the inverse of the crystal's electronic permittivity, and is half way between at 0.4 Å.", "At each structure's end our DFT code searched for a lower electronic state, with the net spin free. The atoms were held in that search, so it can miss a state that is lower only once they have moved. For the states that count it found none more than 0.03 eV lower.", "With r²SCAN, VASP also relaxed the states that are stable or nearly so in a larger supercell, of 96 atoms whose images lie 13.9 Å apart, and corrected them likewise. That changed their energies by −0.05 eV at +1, 0.00 eV at 0 and +0.01 eV at −1. DD-RSH-CAM wasn't run in that cell, and its energies at those charges are given the same changes. Any other charge takes the change of the nearest one that was repeated.", "As the Fermi level rises through the gap, the defect's charge goes from +1 to 0, then −1. (+1/0) lies 1.56 eV above the valence-band top and 0.81 eV below the conduction-band bottom. (0/−1) lies 1.90 eV above the valence-band top and 0.47 eV below the conduction-band bottom.", "That puts (+1/0) 0.88 eV and (0/−1) 0.46 eV below HSE06's conduction-band bottom.", "At a charge of +1, it has 4 P at 2.58 Å, where Al had 4 P at 2.39 Å. At a charge of 0, with one unpaired electron and 70% of the atoms' spin on four P and one Pb, it has 4 P at 2.69 Å, where Al had 4 P at 2.39 Å. At a charge of −1, it has 4 P at 2.75 to 2.80 Å, where Al had 4 P at 2.39 Å, and lies 0.3 Å off the site.", "The defect's own relaxation in DD-RSH-CAM gained 0.01 eV at +1, 0.00 eV at 0 and 0.00 eV at −1.", "At a charge of 0 the defect can capture a hole from the valence-band top, which frees 1.56 eV. The atoms then move, by 1.7 amu^½ Å in mass-weighted distance, and give 0.28 eV to phonons, so the emission peaks at 1.28 eV. Of that relaxation, 0.05 eV is the correction for the cell's size, mostly for the ions' polarisation beyond it. The motion and its forces are only those within the cell. By the forces that set off that motion, the phonons' mean energy is 35 meV, and so the Huang–Rhys factor is 7.9. That makes the band 0.23 eV wide at half its height in the cold, and 0.30 eV at 300 K. The two states' parabolas cross 1.5 eV up, which is the classical barrier to capture without light. Any error in DD-RSH-CAM's gap passes into these energies. Stiff modes rule the phonons' mean energy, so the Huang–Rhys factor is a lower bound. This hybrid's light, as it's calculated here, wasn't checked against measurement."]}, "run_times": ["HSE06 single point, with a search for lower states, in our DFT code, 2 runs (48 atoms): 49 to 66 s each on 8 vCPUs (AMD EPYC, Intel Xeon).", "HSE06 relaxation, with a search for lower states, in our DFT code, 4 runs (48 atoms): 31 to 459 s each on 8 vCPUs (AMD EPYC, Intel Xeon).", "HSE06 band edges of the host in our DFT code (4 atoms): 3 s on 16 vCPUs (AMD EPYC).", "HSE06 relaxation of the host's own cell in our DFT code (4 atoms): 10 s on 8 vCPUs (Intel Xeon).", "HSE06 band edges of the host in our DFT code (4 atoms): 5 s on 8 vCPUs (AMD EPYC).", "DD-RSH-CAM single point, with a search for lower states, in our DFT code, 2 runs (48 atoms): 59 to 85 s each on 8 vCPUs (AMD EPYC, Intel Xeon).", "DD-RSH-CAM relaxation, with a search for lower states, in our DFT code, 4 runs (48 atoms): 56 to 297 s each on 8 vCPUs (AMD EPYC, Intel Xeon).", "DD-RSH-CAM band edges of the host in our DFT code (4 atoms): 5 s on 16 vCPUs (AMD EPYC).", "DD-RSH-CAM relaxation of the host's own cell in our DFT code (4 atoms): 28 s on 8 vCPUs (Intel Xeon).", "DD-RSH-CAM band edges of the host in our DFT code (4 atoms): 12 s on 8 vCPUs (Intel Xeon).", "HSE06 single point of a reference in our DFT code, 2 runs (1 atoms): 11 to 15 s each on 8 vCPUs (AMD EPYC).", "r²SCAN single point, with a search for lower states, in our DFT code, 4 runs (48 atoms): 45 to 150 s each on 8 vCPUs (Intel Xeon).", "r²SCAN single point of a reference in our DFT code, 2 runs (1 atoms): 6 to 7 s each on 8 vCPUs (AMD EPYC, Intel Xeon).", "G₀W₀ of the host in our DFT code (4 atoms): 7 s on 16 vCPUs (AMD EPYC).", "G₀W₀ of a doped supercell in our DFT code, 2 runs (48 atoms): 33 to 37 s each on 16 vCPUs (AMD EPYC)."]}